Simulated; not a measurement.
{"material": "Ag(111) on ZnAl₂O₄(001) (spinel structure)", "family": "metal films on oxides and halides", "design": {"metal": "Ag(111)", "substrate": "ZnAl2O4(001)"}, "interface": "Ag(111) on ZnAl₂O₄(001) (spinel structure)", "metal_structure": "fcc", "model": "A clean film on a clean face, at 0 K. It is strained to a common cell with at least six of its atoms to a layer, and never to a smaller one or a multiple of that, even where the two lattices match, so it usually meets the face at many different sites. The work of adhesion is the work to part them, or twice the metal's surface energy if that is less. The contact angle follows from it by the Young–Dupré equation.", "method": "r²SCAN+rVV10 with PAW at 450 eV, in the DFT code. The learned potential PET-MAD searched for the face's reconstruction and the film's placing, and DFT relaxed the lowest that it found, with the ceramic's lower half held and the film's outer layers rigid. There is no dipole correction. Each material's crystal and surface energy, and an insulator's band edges, were calculated once beforehand, and aren't among this design's timed runs.", "check_against_measurements": {"summary": "The work of adhesion was compared with published wetting, mostly read at second hand (Harding 1970, Ogino 1973, Li 1992, Gladkikh 2015, and others). Nearly all is of liquid drops, whose works were divided by 0.78, the median ratio of the liquids' measured tensions to the calculated surface energies. On 46 pairs, changes were 0.73 J/m² off, against 0.84 for predicting none, but changes of substrate alone were no better than predicting none, and Fe, Co and Ni on silica came out about 1 J/m² too low. So the least change is supported only for a change of metal. A single contact angle, fitted to all pairs, does better, at 0.60. Pairs that reacted in the laboratory were left out, though some are allowed here, such as Ti on MgO. The angle was not scored, and the height and the barrier are unchecked. Three pairs that were found later, on Y₂O₃ and BaTiO₃, were missed by 0.4 to 0.6 J/m², and leave those figures nearly as they are. Only 16 of the listed crystals were compared, so the rest are unchecked, as are films of Sb, Bi and compounds.", "properties": {"work of adhesion": {"bar": "missed, with an error in a change of 0.73 J/m² where at most 0.45 was allowed, and 73% of signs right where 80% were needed", "least_change_taken_as_resolved": "0.8 J/m²"}}, "failed": {"a work of adhesion's change between two substrates": "an error in a change of 0.68 J/m², against a bar of 0.45 and 0.60 for predicting no change"}}, "known_limit": "The work to part is the strained film's, while the metal's surface energy is the unstrained one. The contact angle, the cap on the work of adhesion and any interface energy therefore mix the two, and may be biased where the strain changes the film's area by over 5%, as it does in this cell. The size of that bias wasn't calculated.", "warnings": ["This face is polar, so half of its outermost plane was moved to the slab's other side. A real one may be compensated otherwise."], "work_of_adhesion_J_per_m2": 0.71, "work_to_part_J_per_m2": 0.71, "work_to_part_before_sides_relax_J_per_m2": 0.76, "work_to_part_by_PET_MAD_J_per_m2": 0.34, "given_back_as_sides_relax_J_per_m2": {"film": 0.01, "ceramic": 0.04}, "contact_angle_degrees": 115, "metal_surface_energy_J_per_m2": 1.24, "ceramic_surface_energy_mean_of_both_faces_J_per_m2": 1.85, "first_layer_above_highest_ceramic_atom_angstrom": 2.57, "first_layer_to_nearest_ceramic_atom": {"Ag–Zn": {"least_angstrom": 2.88, "mean_angstrom": 3.58, "film_atoms": 17, "film_atoms_near_the_least": 4, "near_means_within_angstrom": 0.35}, "Ag–O": {"least_angstrom": 2.55, "mean_angstrom": 2.93, "film_atoms": 17, "film_atoms_near_the_least": 7, "near_means_within_angstrom": 0.35}, "Ag–Al": {"least_angstrom": 2.98, "mean_angstrom": 3.38, "film_atoms": 17, "film_atoms_near_the_least": 8, "near_means_within_angstrom": 0.35}}, "in_the_top_angstrom_of_a_cell_of_the_bare_face": "8 O, 2 Zn and 4 Al", "area_angstrom2": 130.0, "film_principal_strains": [0.0632, 0.0001], "angle_as_laid_between_film_shortest_in_plane_bond_and_face_shortest_repeat_degrees": 9.5, "k_mesh": [3, 2, 1], "electron_barrier_with_HSE06_edges_eV": 2.48, "ceramic_HSE06_gap_on_its_mesh_eV": 6.05, "barrier_range_over_the_middle_atoms_eV": 0.68, "barrier_definition": "The bulk's HSE06 conduction edge, lined up on the electrostatic potential at the slab's middle atoms, less the slab's r²SCAN+rVV10 Fermi level. The range is the span of those atoms' line-ups. That span is between single sites of a thin, relaxed slab, and isn't the mean's error. In 173 test designs the innermost atoms alone moved the mean by at most about 0.25 eV.", "bulk_HSE06_and_r2SCAN_edges_seconds_on_16_CPUs": 11, "structure_relaxed_by_PET_MAD": {"cell_angstrom": [[5.701, 5.701, 0.0], [-11.401, 11.401, 0.0], [0.0, 0.0, 27.024]], "elements": ["Zn", "Zn", "O", "O", "O", "O", "O", "O", "O", "O", "Al", "Al", "Al", "Al", "Al", "Al", "Al", "Al", "O", "O", "O", "O", "O", "O", "O", "O", "Zn", "Zn", "Zn", "Zn", "O", "O", "O", "O", "O", "O", "O", "O", "Al", "Al", "Al", "Al", "Al", "Al", "Al", "Al", "O", "O", "O", "O", "O", "O", "O", "O", "Zn", "Zn", "Zn", "Zn", "O", "O", "O", "O", "O", "O", "O", "O", "Al", "Al", "Al", "Al", "Al", "Al", "Al", "Al", "O", "O", "O", "O", "O", "O", "O", "O", "Zn", "Zn", "Zn", "Zn", "O", "O", "O", "O", "O", "O", "O", "O", "Al", "Al", "Al", "Al", "Al", "Al", "Al", "Al", "O", "O", "O", "O", "O", "O", "O", "O", "Zn", "Zn", "Ag", "Ag", "Ag", "Ag", "Ag", "Ag", "Ag", "Ag", "Ag", "Ag", "Ag", "Ag", "Ag", "Ag", "Ag", "Ag", "Ag", "Ag", "Ag", "Ag", "Ag", "Ag", "Ag", "Ag", "Ag", "Ag", "Ag", "Ag", "Ag", "Ag", "Ag", "Ag", "Ag", "Ag", "Ag", "Ag", "Ag", "Ag", "Ag", "Ag", "Ag", "Ag", "Ag", "Ag", "Ag", "Ag", "Ag", "Ag", "Ag", "Ag", "Ag", "Ag", "Ag", "Ag", "Ag", "Ag", "Ag", "Ag", "Ag", "Ag", "Ag", "Ag", "Ag", "Ag", "Ag", "Ag", "Ag", "Ag"], "positions_angstrom": [[-1.383, 1.423, 5.756], [-7.084, 7.123, 5.756], [-0.003, 11.272, 5.501], [-5.703, 16.973, 5.501], [0.003, 5.433, 5.569], [-5.698, 11.134, 5.569], [-0.006, 8.817, 5.57], [-5.706, 14.518, 5.57], [0.001, 2.979, 5.5], [-5.7, 8.68, 5.5], [-7.091, 15.646, 5.832], [-1.391, 9.946, 5.832], [-1.383, 4.301, 5.815], [-7.084, 10.002, 5.815], [1.389, 4.306, 5.831], [-4.312, 10.006, 5.831], [1.381, 9.949, 5.815], [-4.32, 15.65, 5.815], [2.937, 5.52, 5.778], [-2.764, 11.221, 5.778], [-2.939, 5.522, 5.758], [-8.64, 11.222, 5.758], [2.761, 3.028, 5.777], [-2.939, 8.729, 5.777], [-2.764, 3.028, 5.759], [-8.465, 8.729, 5.759], [1.392, 1.43, 5.75], [-4.309, 7.131, 5.75], [-0.0, 7.126, 6.504], [-5.701, 12.826, 6.504], [1.598, 4.288, 7.665], [-4.103, 9.989, 7.665], [-4.108, 4.261, 7.643], [-9.809, 9.962, 7.643], [4.101, 4.26, 7.666], [-1.6, 9.961, 7.666], [-1.594, 4.288, 7.643], [-7.295, 9.989, 7.643], [-8.533, 14.25, 7.783], [-2.833, 8.549, 7.783], [2.829, 8.551, 7.751], [-2.872, 14.252, 7.751], [2.831, 5.701, 7.784], [-2.869, 11.402, 7.784], [-2.83, 5.699, 7.75], [-8.531, 11.4, 7.75], [-1.552, 7.122, 7.805], [-7.253, 12.823, 7.805], [4.068, 7.128, 7.784], [-1.633, 12.829, 7.784], [-4.069, 7.121, 7.783], [-9.77, 12.822, 7.783], [1.55, 7.128, 7.806], [-4.15, 12.828, 7.806], [-0.0, 9.976, 8.729], [-5.701, 15.677, 8.729], [-0.0, 4.276, 8.729], [-5.701, 9.976, 8.729], [-2.848, 8.338, 9.695], [-8.549, 14.049, 9.693], [2.845, 8.422, 9.653], [-2.852, 14.126, 9.654], [-2.85, 5.824, 9.653], [-8.549, 11.533, 9.652], [2.847, 5.908, 9.698], [-2.853, 11.61, 9.696], [-9.975, 12.817, 9.657], [-4.276, 7.111, 9.659], [1.422, 7.135, 9.693], [-4.275, 12.842, 9.694], [-1.428, 7.108, 9.691], [-7.124, 12.818, 9.694], [-1.427, 1.439, 9.657], [-7.128, 7.136, 9.659], [-0.022, 2.682, 9.811], [-5.722, 8.376, 9.811], [0.017, 8.38, 9.831], [-5.677, 14.094, 9.839], [0.017, 0.175, 9.808], [-5.682, 5.868, 9.813], [-0.024, 5.861, 9.838], [-5.721, 11.571, 9.828], [2.856, 5.716, 11.772], [-2.838, 11.398, 11.769], [-2.86, 4.27, 10.881], [-8.547, 9.982, 10.881], [-1.257, 7.193, 11.699], [-6.954, 12.914, 11.689], [-1.25, 1.36, 11.681], [-6.951, 7.05, 11.685], [1.253, 1.505, 11.673], [-4.448, 7.19, 11.68], [1.251, 7.045, 11.695], [-4.446, 12.75, 11.691], [-5.654, 17.091, 11.645], [0.044, 11.371, 11.65], [-0.048, 5.668, 11.672], [-5.73, 11.369, 11.657], [0.024, 8.576, 11.66], [-5.656, 14.29, 11.674], [-0.047, 2.874, 11.65], [-5.749, 8.574, 11.648], [1.261, 4.269, 11.959], [-4.43, 9.963, 11.928], [1.189, 9.963, 11.928], [-4.5, 15.698, 11.921], [-1.279, 9.969, 11.936], [-6.973, 15.702, 11.956], [-1.21, 4.267, 11.927], [-6.896, 9.983, 11.916], [-2.869, 8.558, 11.758], [2.848, 2.866, 11.748], [-0.674, 11.812, 14.628], [3.728, 14.822, 14.54], [2.388, 12.162, 14.506], [-2.394, 14.047, 14.532], [1.998, 17.114, 14.577], [0.708, 14.452, 14.615], [-4.116, 16.339, 14.48], [-5.441, 13.654, 14.641], [-1.094, 16.699, 14.55], [-5.73, 18.732, 14.593], [-7.106, 16.03, 14.507], [-2.747, 19.049, 14.552], [-7.34, 21.168, 14.456], [-8.722, 18.442, 14.505], [-4.36, 21.455, 14.503], [-10.334, 20.876, 14.511], [-6.011, 23.877, 14.594], [0.766, 12.689, 16.877], [-0.578, 10.013, 16.858], [3.759, 13.043, 16.857], [-0.98, 14.998, 16.857], [-2.315, 12.345, 16.886], [2.101, 15.378, 16.882], [-2.692, 17.338, 16.835], [-3.991, 14.683, 16.852], [0.336, 17.653, 16.88], [-4.319, 19.739, 16.852], [-5.681, 17.009, 16.844], [-1.336, 20.05, 16.867], [-5.976, 22.078, 16.829], [-7.333, 19.418, 16.829], [-8.677, 16.719, 16.824], [-8.952, 21.766, 16.809], [-10.306, 19.102, 16.845], [2.128, 13.632, 19.172], [0.787, 10.949, 19.172], [-0.554, 8.266, 19.172], [0.452, 15.979, 19.172], [-0.89, 13.296, 19.172], [-2.231, 10.614, 19.172], [-1.225, 18.326, 19.172], [-2.566, 15.644, 19.172], [-3.908, 12.961, 19.172], [-2.902, 20.674, 19.172], [-4.243, 17.991, 19.172], [-5.584, 15.308, 19.172], [-4.578, 23.021, 19.172], [-5.92, 20.338, 19.172], [-7.261, 17.656, 19.172], [-7.596, 22.686, 19.172], [-8.938, 20.003, 19.172], [-0.778, 11.62, 21.524], [3.581, 14.638, 21.524], [2.24, 11.955, 21.524], [-2.455, 13.967, 21.524], [1.905, 16.985, 21.524], [0.563, 14.302, 21.524], [-4.131, 16.314, 21.524], [-5.473, 13.632, 21.524], [-1.113, 16.65, 21.524], [-5.808, 18.662, 21.524], [-7.149, 15.979, 21.524], [-2.79, 18.997, 21.524], [-7.485, 21.009, 21.524], [-8.826, 18.326, 21.524], [-4.467, 21.344, 21.524], [-10.503, 20.674, 21.524], [-6.143, 23.692, 21.524]]}, "structure_relaxed_by_DFT": {"cell_angstrom": [[5.701, 5.701, 0.0], [-11.401, 11.401, 0.0], [0.0, 0.0, 27.024]], "elements": ["Zn", "Zn", "O", "O", "O", "O", "O", "O", "O", "O", "Al", "Al", "Al", "Al", "Al", "Al", "Al", "Al", "O", "O", "O", "O", "O", "O", "O", "O", "Zn", "Zn", "Zn", "Zn", "O", "O", "O", "O", "O", "O", "O", "O", "Al", "Al", "Al", "Al", "Al", "Al", "Al", "Al", "O", "O", "O", "O", "O", "O", "O", "O", "Zn", "Zn", "Zn", "Zn", "O", "O", "O", "O", "O", "O", "O", "O", "Al", "Al", "Al", "Al", "Al", "Al", "Al", "Al", "O", "O", "O", "O", "O", "O", "O", "O", "Zn", "Zn", "Zn", "Zn", "O", "O", "O", "O", "O", "O", "O", "O", "Al", "Al", "Al", "Al", "Al", "Al", "Al", "Al", "O", "O", "O", "O", "O", "O", "O", "O", "Zn", "Zn", "Ag", "Ag", "Ag", "Ag", "Ag", "Ag", "Ag", "Ag", "Ag", "Ag", "Ag", "Ag", "Ag", "Ag", "Ag", "Ag", "Ag", "Ag", "Ag", "Ag", "Ag", "Ag", "Ag", "Ag", "Ag", "Ag", "Ag", "Ag", "Ag", "Ag", "Ag", "Ag", "Ag", "Ag", "Ag", "Ag", "Ag", "Ag", "Ag", "Ag", "Ag", "Ag", "Ag", "Ag", "Ag", "Ag", "Ag", "Ag", "Ag", "Ag", "Ag", "Ag", "Ag", "Ag", "Ag", "Ag", "Ag", "Ag", "Ag", "Ag", "Ag", "Ag", "Ag", "Ag", "Ag", "Ag", "Ag", "Ag"], "positions_angstrom": [[-1.383, 1.423, 5.756], [-7.084, 7.123, 5.756], [-0.003, 11.272, 5.501], [-5.703, 16.973, 5.501], [0.003, 5.433, 5.569], [-5.698, 11.134, 5.569], [-0.006, 8.817, 5.57], [-5.706, 14.518, 5.57], [0.001, 2.979, 5.5], [-5.7, 8.68, 5.5], [-7.091, 15.646, 5.832], [-1.391, 9.946, 5.832], [-1.383, 4.301, 5.815], [-7.084, 10.002, 5.815], [1.389, 4.306, 5.831], [-4.312, 10.006, 5.831], [1.381, 9.949, 5.815], [-4.32, 15.65, 5.815], [2.937, 5.52, 5.778], [-2.764, 11.221, 5.778], [-2.939, 5.522, 5.758], [-8.64, 11.222, 5.758], [2.761, 3.028, 5.777], [-2.939, 8.729, 5.777], [-2.764, 3.028, 5.759], [-8.465, 8.729, 5.759], [1.392, 1.43, 5.75], [-4.309, 7.131, 5.75], [-0.0, 7.126, 6.504], [-5.701, 12.826, 6.504], [1.598, 4.288, 7.665], [-4.103, 9.989, 7.665], [-4.108, 4.261, 7.643], [-9.809, 9.962, 7.643], [4.101, 4.26, 7.666], [-1.6, 9.961, 7.666], [-1.594, 4.288, 7.643], [-7.295, 9.989, 7.643], [-8.533, 14.25, 7.783], [-2.833, 8.549, 7.783], [2.829, 8.551, 7.751], [-2.872, 14.252, 7.751], [2.831, 5.701, 7.784], [-2.869, 11.402, 7.784], [-2.83, 5.699, 7.75], [-8.531, 11.4, 7.75], [-1.552, 7.122, 7.805], [-7.253, 12.823, 7.805], [4.068, 7.128, 7.784], [-1.633, 12.829, 7.784], [-4.069, 7.121, 7.783], [-9.77, 12.822, 7.783], [1.55, 7.128, 7.806], [-4.15, 12.828, 7.806], [0.0, 9.976, 8.729], [-5.701, 15.677, 8.729], [0.0, 4.276, 8.729], [-5.701, 9.976, 8.729], [-2.849, 8.341, 9.679], [-8.55, 14.05, 9.676], [2.845, 8.421, 9.64], [-2.853, 14.124, 9.64], [-2.849, 5.824, 9.64], [-8.55, 11.534, 9.638], [2.847, 5.905, 9.68], [-2.853, 11.606, 9.678], [-9.975, 12.819, 9.665], [-4.275, 7.114, 9.668], [1.423, 7.133, 9.699], [-4.274, 12.839, 9.7], [-1.428, 7.112, 9.698], [-7.125, 12.818, 9.7], [-1.429, 1.435, 9.666], [-7.129, 7.134, 9.668], [-0.026, 2.68, 9.796], [-5.724, 8.374, 9.796], [0.019, 8.378, 9.817], [-5.677, 14.09, 9.822], [0.019, 0.177, 9.794], [-5.68, 5.87, 9.798], [-0.025, 5.864, 9.822], [-5.722, 11.574, 9.814], [2.852, 5.706, 11.779], [-2.842, 11.384, 11.77], [-2.859, 4.271, 10.882], [-8.548, 9.981, 10.882], [-1.258, 7.193, 11.67], [-6.956, 12.912, 11.662], [-1.253, 1.355, 11.653], [-6.955, 7.05, 11.653], [1.252, 1.506, 11.647], [-4.447, 7.19, 11.649], [1.253, 7.046, 11.667], [-4.444, 12.752, 11.664], [-5.66, 17.085, 11.631], [0.039, 11.37, 11.636], [-0.045, 5.666, 11.653], [-5.729, 11.368, 11.646], [0.023, 8.578, 11.648], [-5.659, 14.29, 11.655], [-0.044, 2.875, 11.633], [-5.747, 8.576, 11.635], [1.264, 4.272, 11.91], [-4.43, 9.965, 11.896], [1.182, 9.965, 11.894], [-4.51, 15.696, 11.891], [-1.278, 9.971, 11.896], [-6.974, 15.696, 11.909], [-1.198, 4.266, 11.898], [-6.889, 9.982, 11.882], [-2.868, 8.555, 11.777], [2.849, 2.86, 11.762], [-0.663, 11.796, 14.542], [3.722, 14.811, 14.488], [2.374, 12.153, 14.445], [-2.368, 14.042, 14.466], [2.004, 17.106, 14.518], [0.707, 14.441, 14.539], [-4.085, 16.347, 14.425], [-5.419, 13.657, 14.553], [-1.071, 16.702, 14.488], [-5.708, 18.736, 14.519], [-7.083, 16.037, 14.456], [-2.719, 19.053, 14.487], [-7.339, 21.157, 14.413], [-8.713, 18.443, 14.451], [-4.349, 21.45, 14.455], [-10.335, 20.862, 14.454], [-6.008, 23.877, 14.52], [0.764, 12.681, 16.773], [-0.576, 10.008, 16.758], [3.761, 13.034, 16.756], [-0.968, 14.998, 16.759], [-2.3, 12.339, 16.778], [2.098, 15.37, 16.781], [-2.676, 17.337, 16.742], [-3.975, 14.678, 16.749], [0.352, 17.66, 16.776], [-4.304, 19.733, 16.756], [-5.662, 17.009, 16.743], [-1.315, 20.047, 16.767], [-5.969, 22.078, 16.734], [-7.318, 19.414, 16.736], [-8.664, 16.716, 16.737], [-8.951, 21.762, 16.719], [-10.299, 19.094, 16.748], [2.13, 13.628, 19.027], [0.788, 10.945, 19.027], [-0.553, 8.262, 19.027], [0.453, 15.975, 19.027], [-0.888, 13.292, 19.027], [-2.23, 10.61, 19.027], [-1.224, 18.322, 19.027], [-2.565, 15.64, 19.027], [-3.906, 12.957, 19.027], [-2.9, 20.67, 19.027], [-4.242, 17.987, 19.027], [-5.583, 15.304, 19.027], [-4.577, 23.017, 19.027], [-5.918, 20.334, 19.027], [-7.26, 17.652, 19.027], [-7.595, 22.682, 19.027], [-8.936, 19.999, 19.027], [-0.776, 11.616, 21.38], [3.583, 14.634, 21.38], [2.242, 11.951, 21.38], [-2.453, 13.963, 21.38], [1.906, 16.981, 21.38], [0.565, 14.298, 21.38], [-4.13, 16.31, 21.38], [-5.471, 13.628, 21.38], [-1.112, 16.646, 21.38], [-5.806, 18.658, 21.38], [-7.148, 15.975, 21.38], [-2.788, 18.993, 21.38], [-7.483, 21.005, 21.38], [-8.824, 18.322, 21.38], [-4.465, 21.34, 21.38], [-10.501, 20.67, 21.38], [-6.142, 23.688, 21.38]]}, "run_times": ["search of a film's placings with PET-MAD (180 atoms): 75 s on 16 vCPUs (AMD EPYC).", "r²SCAN+rVV10 relaxation of a slab, 5 runs (68 to 180 atoms): 61 to 679 s each on 16 vCPUs (AMD EPYC, Intel Xeon).", "r²SCAN+rVV10 levels of a slab (180 atoms): 181 s on 16 vCPUs (AMD EPYC)."]}